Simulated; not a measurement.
{"formula": "Na3Mn2US6", "space_group": "C2/m", "property": "electric field gradients and quadrupole couplings", "method": {"name": "r²SCAN", "program": "dft", "known_error": "In our tests on 74 crystals, none a known magnet or with a U, 83 quadrupole couplings lay typically 10% from the measured ones, but small ones can be far off, and in four salts with nearly degenerate d orbitals Fe's Mössbauer splittings were mostly 1.6 to 3 times too large."}, "notes": ["The gradients are for atoms at rest. Vzz is the tensor's principal value of largest size. A coupling is the size of eQVzz/h, for the isotope's tabulated quadrupole moment Q (Stone, IAEA, INDC(NDS)-0833, 2021). A site's number counts its element's sites in the structure's order.", "Spin–orbit coupling is left out, which can move the gradients at and beside U. In our tests it moved some heavy elements' by next to nothing, and Bi's in Bi₂Se₃ by over half.", "The remaining notes are on the crystal's structure and ground state.", "A partly filled 5f shell has several states in r²SCAN, and a calculation can end in one that is up to 0.1 eV per atom above the lowest, with another gap and another ranking of the magnetic orders.", "The ground state's moments on uranium are the spins alone, without the orbital moments that spin–orbit coupling brings. The real moments on uranium, and their order, may be quite different, or they may vanish.", "r²SCAN puts the filled 5f levels of uranium too high and the empty ones too low, so the real gap may be much wider than r²SCAN's.", "With spin–orbit coupling a gap in r²SCAN is usually too narrow, so it needn't be nearer the real one than the gap without.", "r²SCAN can choose the wrong magnetic order, or give one to a crystal that really has none."], "caution": "The crystal's structure or ground state is in some doubt; see the notes after the results.", "values": {"sites": {"Na1": {"Vzz_1e21_V_per_m2": -0.39, "asymmetry": 0.01, "Vzz_axis": "at 56° to its shortest bond (to S)", "isotope": "23Na", "quadrupole_coupling_size_MHz": 0.974, "highest_NQR_line_MHz": 0.487}, "Na2": {"Vzz_1e21_V_per_m2": -0.38, "asymmetry": 0.03, "isotope": "23Na", "quadrupole_coupling_size_MHz": 0.965, "highest_NQR_line_MHz": 0.483}, "Mn": {"Vzz_1e21_V_per_m2": 0.78, "asymmetry": 0.01, "isotope": "55Mn", "quadrupole_coupling_size_MHz": 6.2, "highest_NQR_line_MHz": 1.86}, "U": {"Vzz_1e21_V_per_m2": null}, "S1": {"Vzz_1e21_V_per_m2": -2.16, "asymmetry": 0.35, "isotope": "33S", "quadrupole_coupling_size_MHz": 3.62, "highest_NQR_line_MHz": 1.85}, "S2": {"Vzz_1e21_V_per_m2": -2.14, "asymmetry": 0.31, "isotope": "33S", "quadrupole_coupling_size_MHz": 3.6, "highest_NQR_line_MHz": 1.83}}}, "structure": {"cell": {"a": 6.548, "b": 11.342, "c": 6.959, "beta": 108.25}, "sites": [["Na", "2a", 0, 0, 0], ["Na", "4g", 0, 0.3325, 0], ["Mn", "4h", 0, 0.1666, 0.5], ["U", "2d", 0, 0.5, 0.5], ["S", "4i", 0.2381, 0, 0.7194], ["S", "8j", 0.2407, 0.3324, 0.7198]], "relaxed_in": "r²SCAN", "starting_structure": "a calculated one from the Alexandria database"}, "ground_state": {"method": "r²SCAN", "program": "dft", "energy_above_hull_meV_per_atom": 0, "magnetic_order": "ferrimagnetic", "kind_of_order_is_decided_in_this_method": false}, "notes_on_the_results": {"notes": ["In 10²¹ V/m², Vzz comes out as +5.34 (asymmetry 0.10) at U. That isn't given as a value, since the f shell may be partly filled, and this calculation can't be relied on for which of its orbitals are filled.", "The gradients are those of the magnetic state, whose order, uneven filling of the orbitals or slight distortion can give a site a gradient or an asymmetry that the structure's symmetry forbids. Where it makes a site's atoms differ, the largest is given. Vzz runs from +0.72 to +0.78 at Mn. An NQR line leaves out the hyperfine field of that order, which would split it.", "The remaining notes are on the crystal's structure and ground state.", "The magnetic order is undecided, since the lowest states are too close to rank with confidence.", "The gap depends on the order: in r²SCAN and on the same k-points, another state, with opposed spins and no net moment, has a gap that is 0.05 eV wider."]}, "run_times": {"this_property": ["r²SCAN single point with electric field gradients (12 atoms, 192 k-points, spin-polarised): 52 s on 16 vCPUs (Intel Xeon)."]}}